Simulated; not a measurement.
{"property": "how strain changes a hop's barrier", "host": "α-quartz", "formula": "SiO2", "defect": "an interstitial Au", "symbol": "Au_i", "method": "Plane-wave PAW DFT, in a supercell of 144 sites with one k-point away from Γ, Gaussian smearing of 0.01 eV and no symmetry, at 0 K and without vibrations, dispersion or spin–orbit coupling. The starts are the lowest form and the highest saddle of the lowest path for long-range travel that a search with elastic bands had found in r²SCAN, without strain and with an older build. r²SCAN relaxed the atoms to 0.005 eV/Å without strain, and to 0.01 at each strain of the series. The saddle, to twice those forces, came from a minimum-mode search that tested its curvature and order once but not its ends, and was mostly followed by relaxations across that mode and our own Newton steps along it. HSE06 and PBEsol each moved the atoms again, without strain. Each method has its own lattice and elastic constants, and its cutoff's middle is 570 eV in r²SCAN, 510 eV in HSE06 and 510 eV in PBEsol. Each relaxed cell was searched for lower electronic states. A strained one starts from the unstrained structure and magnetic order, so another form may come lower under strain. Dipoles come from the stress less the perfect supercell's, averaged over the defect's own symmetry. Charged formation energies have Kumagai and Oba's correction, with r²SCAN's static permittivity and its slope in the strain. Their dipoles take the band edge's own slope, in place of the program's estimated offset. A barrier is a plain difference of energies.", "known_error": "This kind missed its check against measurements. The main methods missed five measured migration volumes, all small, by 93% of their mean size on average. Only one was in a host with a gap, germanium, where r²SCAN has the right sign but over twice the size. No saddle's anisotropy was checked. A migration volume can depend on the supercell's size, mostly in oxides and Ge. In r²SCAN a larger supercell changed 13 of 77 migration volumes by over 10% and 0.5 Å³, with a median of 19% among those. Ten of them were among the 32 in oxides, and two among the five in Ge.", "definitions": "Strain and stress are positive in tension. The conventional cell's a lies along x and its b in the plane of x and y, and tensors are listed as xx, yy, zz, yz, xz and xy. The elastic dipole is minus the formation energy's slope in the strain, with the atoms' chemical potentials fixed. The relaxation volume is that energy's slope in the pressure, where 1 Å³ is 6.24 meV/GPa. It's the crystal's change of volume at a fixed number of sites. An atom's listed neighbours are only its nearest, and may leave out bonds that are over about a tenth longer. A charged defect's values depend on where its electrons go, and have the Fermi level tied to the valence band's top unless they name the conduction band. Where a strain splits either edge, dipoles and slopes take its mean. The barrier is the saddle's energy over the lowest form's, which needn't lie beside it, and leaves out the defect's formation. The migration dipole is the saddle's less the mean over the lowest form's orientations, and a positive migration volume means that pressure raises the barrier. Under biaxial strain the crystal is a film on the named plane with a free face, and under uniaxial stress a bar along the named direction with free sides, both by linear elasticity. Slopes are for the printed orientation under each equivalent plane or direction. The series takes at each sign the one that lowers the energy most, as if the defect could turn, and does so for the form and the saddle separately, so it gives the easiest copy of this hop, which needn't be enough for long-range travel. The barrier's slopes hold only while a strain splits the lowest form's orientations by less than kT.", "notes": ["In this host relaxation volumes, and the slopes that follow from them, can depend on the supercell's size. In r²SCAN a larger supercell changed 5 of 14 tested states' relaxation volumes in this host by 12 to 26%.", "The search for this path had a higher r²SCAN barrier in a larger supercell, so the barrier here, and any rate from it, probably depends on the cell's size.", "Another saddle on the path lay within 0.15 eV of this one, and could become the highest under strain.", "This charge needn't be the stable one at a given Fermi level.", "Without strain, one such path runs only along one line, or any equivalent one, and the search found none as low that spreads further."], "host_crystal": {"space_group": "P3_221", "a_b_c_Å": {"r²SCAN": [4.919, 4.919, 5.416], "HSE06": [4.982, 4.982, 5.467], "PBEsol": [4.949, 4.949, 5.441]}, "volume_per_atom_Å3": {"r²SCAN": 12.61, "HSE06": 13.06, "PBEsol": 12.82}, "bulk_modulus_GPa": {"r²SCAN": 38, "HSE06": 32, "PBEsol": 31}, "elastic_constants_in_r²SCAN_GPa": {"C11": 86, "C12": 9, "C13": 12, "C14": 18, "C24": -18, "C33": 106, "C44": 59, "C56": 18, "C66": 39}, "band_gap_eV": {"r²SCAN": 6.61, "HSE06": 7.7, "PBEsol": 5.73}, "gap_under_pressure_meV_per_GPa": {"r²SCAN": 93.1, "HSE06": 105.0, "PBEsol": 78.1}}, "lowest_form": {"charge": 1, "net_spin_μB": 0, "structure_in_r²SCAN": {"point_group_within_0.1_Å": "1", "in_words": "One Au lies between the sites, with 2 O at 2.06 to 2.07 Å. The host's other largest moves are O by 0.31 Å and O by 0.31 Å.", "nearest_atoms_Å": ["Au 0.00 0.00 0.00", "O -0.17 -2.05 -0.11", "O -0.12 2.04 0.27", "O 1.14 1.40 -2.03"]}, "Bader_charges_and_volumes_in_r²SCAN": "Au +0.52 e and 21.6 Å³; the perfect host's O -1.68 e and 17.6 Å³; the perfect host's Si +3.37 e and 2.7 Å³", "elastic_dipole_eV": {"r²SCAN": [3.3, 6.8, 3.8, -1.1, -0.4, 0.1], "HSE06": [2.9, 6.5, 3.5, -0.6, -0.3, 0.2], "PBEsol": [2.2, 5.1, 3.0, -0.8, -0.2, 0.1]}, "relaxation_volume_Å3": {"r²SCAN": 19.8, "HSE06": 21.8, "PBEsol": 17.9}, "relaxation_volume_with_the_Fermi_level_at_the_conduction_band_Å3": {"r²SCAN": 34.7, "HSE06": 38.6, "PBEsol": 30.4}}, "saddle": {"charge": 1, "net_spin_μB": 0, "structure_in_r²SCAN": {"point_group_within_0.1_Å": "1", "in_words": "One Au lies between the sites, with 3 O at 2.19 to 2.32 Å and 1 O at 2.52 Å. The host's other largest moves are O by 0.46 Å, Si by 0.45 Å, O by 0.42 Å and O by 0.41 Å.", "nearest_atoms_Å": ["Au 0.00 0.00 0.00", "O 1.46 1.35 -0.91", "O -0.13 -2.05 0.97", "O -2.11 -0.91 -0.32", "O 0.24 2.10 1.36", "Si -1.58 -2.35 0.26", "O -2.55 -2.88 1.40"]}, "Bader_charges_and_volumes_in_r²SCAN": "Au +0.55 e and 21.9 Å³", "elastic_dipole_eV": {"r²SCAN": [6.3, 6.8, 4.7, 0.0, -2.5, 3.2], "HSE06": [5.5, 6.1, 4.2, -0.2, -2.3, 2.5], "PBEsol": [4.8, 5.1, 3.8, 0.1, -2.2, 2.8]}, "relaxation_volume_Å3": {"r²SCAN": 25.2, "HSE06": 26.7, "PBEsol": 23.9}, "relaxation_volume_with_the_Fermi_level_at_the_conduction_band_Å3": {"r²SCAN": 40.1, "HSE06": 43.5, "PBEsol": 36.5}}, "hop": {"largest_moves_between_its_ends": "Au by (0.8, -0.6, 0.9) Å", "barrier_eV": {"r²SCAN": 0.23, "HSE06": 0.14, "PBEsol": 0.26}, "migration_dipole_eV": {"r²SCAN": [1.2, 1.7, 0.8, 0.0, -2.5, 3.2], "HSE06": [0.8, 1.4, 0.7, -0.2, -2.3, 2.5], "PBEsol": [1.2, 1.4, 0.8, 0.1, -2.2, 2.8]}, "migration_volume_Å3": {"r²SCAN": 5.4, "HSE06": 4.9, "PBEsol": 6.1}, "slopes_of_the_barrier": {"meV_per_%_of_biaxial_strain": {"(0 0 1)": {"r²SCAN": -27, "HSE06": -21, "PBEsol": -25}}, "meV_per_%_of_strain_under_uniaxial_stress": {"[1 0 0]": {"r²SCAN": -8, "HSE06": -8, "PBEsol": -9}, "[1 1 0]": {"r²SCAN": -53, "HSE06": -41, "PBEsol": -46}, "[0 1 0]": {"r²SCAN": 27, "HSE06": 19, "PBEsol": 23}}}, "classical_rates_with_an_assumed_prefactor_of_1e13_per_s": {"at_400_°C": "A method's barrier is under 3 kT, so such a rate doesn't apply."}}, "agreement_of_the_methods": "Each of the defect's volumes and slopes has 3 methods. Of the 9 that aren't close to zero, they agree on every sign, and their range is a median 20% of the largest size.", "series_in_r²SCAN": {"hydrostatic_pressure": {"volume_change_%": [-1.5, 0.0, 1.5], "pressure_GPa": [0.59, 0.0, -0.55], "lowest_form": {"mean_distance_from_Au_to_its_2_nearest_O_Å": [2.062, 2.063, 2.063]}, "saddle": {"mean_distance_from_Au_to_its_3_nearest_O_Å": [2.264, 2.263, 2.262]}, "barrier_eV": [0.247, 0.227, 0.207]}, "biaxial_strain_on_(0 0 1)": {"strain_%": [-2.0, -1.0, 0.0, 1.0, 2.0], "stress_GPa": [-2.01, -0.96, 0.0, 0.89, 1.7], "volume_change_per_unit_strain": 1.77, "lowest_form": {"mean_distance_from_Au_to_its_2_nearest_O_Å": [2.059, 2.061, 2.063, 2.064, 2.065]}, "saddle": {"mean_distance_from_Au_to_its_3_nearest_O_Å": [2.258, 2.261, 2.263, 2.264, 2.265]}, "barrier_eV": [0.285, 0.255, 0.227, 0.201, 0.175]}, "uniaxial_stress_along_[1 0 0]_unless_another_is_named": {"strain_%": [-1.0, 0.0, 1.0], "stress_GPa": [-0.77, 0.0, 0.77], "volume_change_per_unit_strain": 0.74, "lowest_form": {"direction": ["[1 0 0]", null, "[1 1 0]"], "mean_distance_from_Au_to_its_2_nearest_O_Å": [2.064, 2.063, 2.066]}, "saddle": {"direction": ["[0 1 0]", null, "[1 1 0]"], "mean_distance_from_Au_to_its_3_nearest_O_Å": [2.262, 2.263, 2.263]}, "barrier_eV": [0.215, 0.227, 0.188]}}, "run_times": ["r²SCAN relaxation and search for lower states of the perfect supercell, in the DFT code (144 atoms): 97 s on 8 vCPUs (AMD EPYC).", "r²SCAN relaxation and search for lower states, in the DFT code (145 atoms): 202 s on 8 vCPUs (AMD EPYC).", "r²SCAN relaxations and searches for lower states under strain of the perfect supercell, in the DFT code, 5 runs (144 atoms): 147 to 279 s each on 8 vCPUs (AMD EPYC).", "r²SCAN relaxations and searches for lower states under strain, in the DFT code (145 atoms): 1,305 s on 8 vCPUs (AMD EPYC).", "r²SCAN saddle search and search for lower states, in the DFT code (145 atoms): 737 s on 8 vCPUs (AMD EPYC).", "r²SCAN saddle searches and searches for lower states under strain, in the DFT code (145 atoms): 1,362 s on 8 vCPUs (AMD EPYC).", "HSE06 relaxation and search for lower states of the perfect supercell, in the DFT code (144 atoms): 24 s on one H200.", "HSE06 relaxation and search for lower states, in the DFT code (145 atoms): 24 s on one H200.", "HSE06 saddle search and search for lower states, in the DFT code (145 atoms): 43 s on one H200.", "PBEsol relaxation and search for lower states of the perfect supercell, in the DFT code (144 atoms): 44 s on 8 vCPUs (AMD EPYC).", "PBEsol relaxation and search for lower states, in the DFT code (145 atoms): 86 s on 8 vCPUs (AMD EPYC).", "PBEsol saddle search and search for lower states, in the DFT code (145 atoms): 474 s on 8 vCPUs (AMD EPYC)."]}